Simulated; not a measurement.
{"formula": "BaSc(AsO4)2", "space_group": "C2/m", "property": "electric field gradients and quadrupole couplings", "method": {"name": "r²SCAN", "program": "dft", "known_error": "In our tests on 74 crystals, none a known magnet or with a U, 83 quadrupole couplings lay typically 10% from the measured ones, but small ones can be far off, and in four salts with nearly degenerate d orbitals Fe's Mössbauer splittings were mostly 1.6 to 3 times too large."}, "notes": ["The gradients are for atoms at rest. Vzz is the tensor's principal value of largest size. A coupling is the size of eQVzz/h, for the isotope's tabulated quadrupole moment Q (Stone, IAEA, INDC(NDS)-0833, 2021). A site's number counts its element's sites in the structure's order.", "The gradients are those of the magnetic state, whose order, uneven filling of the orbitals or slight distortion can give a site a gradient or an asymmetry that the structure's symmetry forbids. Where it makes a site's atoms differ, the largest is given. An NQR line leaves out the hyperfine field of that order, which would split it.", "The remaining notes are on the crystal's structure and ground state.", "r²SCAN can give a metal moments that are too large, or that the real one lacks, and can choose the wrong order."], "caution": "Some of these results are doubtful; see the notes after them.", "values": {"sites": {"Ba": {"Vzz_1e21_V_per_m2": -15.0, "asymmetry": 0.12, "isotope": "137Ba", "quadrupole_coupling_size_MHz": 85.5, "highest_NQR_line_MHz": 42.9}, "Sc": {"Vzz_1e21_V_per_m2": -1.1, "asymmetry": 0.17, "isotope": "45Sc", "quadrupole_coupling_size_MHz": 5.83, "highest_NQR_line_MHz": 1.24}, "As": {"Vzz_1e21_V_per_m2": 4.89, "asymmetry": 0.99, "isotope": "75As", "quadrupole_coupling_size_MHz": 36.7, "highest_NQR_line_MHz": 21.1}, "O1": {"Vzz_1e21_V_per_m2": -10.8, "asymmetry": 0.64, "isotope": "17O", "quadrupole_coupling_size_MHz": 6.68, "highest_NQR_line_MHz": 1.88}, "O2": {"Vzz_1e21_V_per_m2": 12.2, "asymmetry": 0.27, "isotope": "17O", "quadrupole_coupling_size_MHz": 7.55, "highest_NQR_line_MHz": 2.23}, "O3": {"Vzz_1e21_V_per_m2": 11.5, "asymmetry": 0.04, "isotope": "17O", "quadrupole_coupling_size_MHz": 7.11, "highest_NQR_line_MHz": 2.13}}}, "structure": {"cell": {"a": 8.452, "b": 5.559, "c": 7.955, "beta": 93.81}, "sites": [["Ba", "2a", 0, 0, 0], ["Sc", "2c", 0, 0, 0.5], ["As", "4i", 0.3795, 0, 0.713], ["O", "4i", 0.247, 0, 0.5413], ["O", "4i", 0.3067, 0, 0.9028], ["O", "8j", 0.0096, 0.2498, 0.3043]], "relaxed_in": "r²SCAN", "starting_structure": "a calculated one from the Alexandria database"}, "ground_state": {"method": "r²SCAN", "program": "dft", "energy_above_hull_meV_per_atom": 117, "magnetic_order": "ferromagnetic", "kind_of_order_is_decided_in_this_method": false}, "notes_on_the_results": {"notes": ["By Löwdin's projections, As's p orbital along the axis of Vzz holds 0.66 electrons, and the two across it 0.66 each on average. These counts move charge from anions to cations, so they compare only between sites with like neighbours, and to about 0.03 electron. In our tests an imbalance of under 0.2 electron followed the gradient poorly.", "At Ba, Sc, O1, O2 and O3, a coarser mesh of k-points may change the gradient by up to a quarter, or by 0.04 × 10²¹ V/m² where it is small.", "Where the asymmetry is near 1, Vzz's sign and axis say little.", "The remaining notes are on the crystal's structure and ground state.", "The magnetic order is undecided, since the lowest states are too close to rank with confidence.", "The ground state's Fermi level lies about 0.5 eV below a gap of about 4.4 eV, with 1 hole between them for every 12 atoms. The crystal's carriers and moments are those of holes in its anions' p bands. A functional without exact exchange spreads such holes too far, and so can a hybrid on the same symmetric structure. A real crystal would probably trap them, on single anions or in bonds between two, and not be a magnetic metal."]}, "run_times": {"this_property": ["r²SCAN single point with electric field gradients, 2 runs (12 atoms, spin-polarised): 36 s (500 k-points) and 62 s (1,024 k-points) on 16 vCPUs (AMD EPYC).", "r²SCAN single point (12 atoms, 480 k-points, spin-polarised): 51 s on 16 vCPUs (AMD EPYC).", "Together these used 40 vCPU-minutes."]}}